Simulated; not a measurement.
{"formula": "Y2AuSe", "space_group": "Cmcm", "property": "optical response and colour of a metal", "method": {"name": "r²SCAN", "program": "dft", "known_error": "In our tests on 21 metals, its reflectance near 633 nm missed the measured one by 4 percentage points in the median, but by 19 to 28 in copper, TiN and AuAl₂, and in an earlier test by 38 in VN."}, "notes": ["The spectrum is that of independent particles, without local fields or spin–orbit coupling. The free electrons' damping isn't calculated, but taken as 0.1 eV. The transitions between bands are smeared by 0.1 eV, and their lifetimes, which would smooth peaks and dips, are left out.", "A reflectance is a flat surface's at normal incidence, and the colour is that of its mirror reflection in daylight. They and ε are means over polarisations. The film is free-standing and has that mean ε, and the sunlight is AM1.5G. The sphere is far smaller than the wavelength, and a value for a range is a mean over photon energy.", "r²SCAN puts the filled d bands of Au too high, so any transitions from them begin too low, in a true metal by some tenths of an eV.", "The lowest plasmon is taken as the first energy at which ε₁ rises through zero with an ε₂ under 2, or under 5 if that zero is sharp. The strongest peak of energy loss can lie far higher. Over 8 eV ε₁ often grazes zero, so the plasmon can be many eV wide, and another zero could have counted. Its energy hasn't been tested against measurement."], "values": {"unscreened_plasma_energy_of_free_electrons_eV": 3.33, "least_unscreened_plasma_energy_over_polarisations_eV": 1.84, "polarisation_of_plasmon_and_onset": "along a", "lowest_plasmon_eV": 14.25, "interband_onset_eV": null, "reflectance_percent": {"450 nm": 24, "550 nm": 46, "633 nm": 51, "650 nm": 52}, "permittivity_at_633_nm": {"ε1": -3.4, "ε2": 9.1}, "interband_ε2": {"0.5 eV": 52, "0.75 eV": 32, "1 eV": 22, "1.25 eV": 16, "1.5 eV": 13, "2 eV": 8.6, "3 eV": 4.1, "5 eV": 6.8}, "plasmonic_quality_−ε1/ε2_at_633_nm": 0.37, "colour_CIELAB": {"L*": 73, "a*": -2, "b*": 25, "C*": 25}, "sunlight_absorbed_by_an_opaque_piece_percent": 48, "daylight_through_a_10_nm_film_percent": 51, "width_of_hyperbolic_range_eV": 0.0, "absorption_of_a_small_sphere_in_water_um2_per_um3": {"400 to 700 nm": 31, "700 to 1350 nm": 8.7}, "mean_interband_ε2_from_800_to_2500_nm": 25}, "structure": {"cell": {"a": 3.947, "b": 22.831, "c": 4.288}, "sites": [["Y", "4c", 0, 0.0657, 0.25], ["Y", "4c", 0, 0.3204, 0.25], ["Au", "4c", 0, 0.4542, 0.25], ["Se", "4c", 0, 0.1929, 0.25]], "relaxed_in": "r²SCAN", "starting_structure": "a calculated one from the Alexandria database"}, "ground_state": {"method": "r²SCAN", "program": "dft", "energy_above_hull_meV_per_atom": 4, "magnetic_order": "none"}, "notes_on_the_results": {"notes": ["The free electrons' plasma energy is 3.33 eV (4.3 along a, 1.8 along b and 3.3 along c). The plasmon is given for light polarised along a, where the crystal conducts best. That polarisation's ε₁ first rises through zero at 2.74 eV, but with an ε₂ of 3.9 that is too damped to count as a plasmon. With such a loss a zero counts only if its width is under a fifth of its energy, and this one's width is 1.71 eV. The lowest zero that is sharp, or has little loss, is the plasmon at 14.25 eV.", "Up to 8 eV, the mean ε₂ of the transitions between bands has a local peak of 7.5 at 5.4 eV. For light polarised along a, the ε₂ of the transitions between bands is already over 1 at 0.3 eV, the lowest energy that is looked at, so no onset is given. A clear window, in which it stays under 1 just above the plasmon, is looked for only where the plasmon lies under 5 eV.", "At 633 nm, by axis, ε is −5.5 + 7.4i along a, −0.87 + 10i along b and −3.7 + 9.6i along c. Depending on the polarisation, it reflects 58% along a, 44% along b and 51% along c, a contrast of 14 points.", "Between 0.5 and 5 eV, a small sphere of it in water absorbs with its most prominent peak at 2.40 eV, where its cross-section for each volume is 43 μm² per μm³ and ε is −1.9 + 4.2i for the polarisation that absorbs most. The sphere's plasmon needs ε₁ near −3.5 and a small ε₂.", "From 6.74 eV to 7.65 eV, ε₁ is negative for one polarisation and positive for another, and that is the widest of several such stretches. But to count as hyperbolic it has to be larger in size than ε₂ in both, and no such range is 0.05 eV wide. Within that stretch it comes nearest at 7.17 eV, where ε is −0.61 + 6.3i along a, 0.96 + 6.7i along b and −1.1 + 7.4i along c."]}, "run_times": {"this_property": ["r²SCAN single point with independent-particle optics (8 atoms, 400 k-points, 75 empty bands): 50 min on 4 vCPUs (AMD EPYC)."]}}